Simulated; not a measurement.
{"formula": "Na3Ni(AsO4)(CO3)", "space_group": "P2_1/m", "property": "altermagnetism and spin splitting", "method": {"name": "r²SCAN+U (U = 2.4 eV on Ni)", "program": "dft", "known_error": "Its classing of a given order agreed with a second analysis for all 137 antiferromagnets in our tests, so it is as sure as the calculated order and structure."}, "notes": ["The remaining notes are on the crystal's structure and ground state.", "In our tests on oxides of divalent Mn or Ni, the gap in r²SCAN with a U was mostly too narrow, by up to 1.8 eV.", "r²SCAN+U can choose the wrong magnetic order, or give one to a crystal that really has none."], "structure": {"cell": {"a": 5.14, "b": 6.73, "c": 8.983, "beta": 90.77}, "sites": [["Na", "2e", 0.2302, 0.25, 0.0802], ["Na", "4f", 0.2496, 0.5036, 0.7402], ["Ni", "2e", 0.7832, 0.25, 0.6581], ["C", "2e", 0.7207, 0.25, 0.9402], ["As", "2e", 0.2972, 0.25, 0.417], ["O", "2e", 0.1524, 0.25, 0.5831], ["O", "2e", 0.5146, 0.25, 0.857], ["O", "2e", 0.6241, 0.25, 0.4483], ["O", "2e", 0.7058, 0.25, 0.0825], ["O", "2e", 0.9445, 0.25, 0.8765], ["O", "4f", 0.2195, 0.0534, 0.3072]], "relaxed_in": "r²SCAN+U (U = 2.4 eV on Ni)", "starting_structure": "a calculated one from the Materials Project"}, "values": {"is_altermagnet": false, "largest_spin_moment_within_a_sphere_μB": 1.7}, "ground_state": {"method": "r²SCAN+U", "program": "dft", "energy_above_hull_meV_per_atom": 0, "magnetic_order": "antiferromagnetic"}, "notes_on_the_results": {"notes": ["In the calculated order, spins are opposed in half of the Ni–Ni pairs at 4.95 Å and in none at 5.14 Å. The real crystal's pattern can be another.", "It isn't an altermagnet, since a translation takes one spin's atoms to the other's, which makes the two spins' bands the same at every k-point. None of the orders that were searched is one."]}}